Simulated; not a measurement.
{"formula": "Sr3ZnPtO6", "space_group": "R-3c", "property": "surface energy and band edges", "of": {"face": "(1 1 -2 0)", "termination": "2 Sr, with 2 O at 0.19 Å beneath it as cut"}, "method": {"name": "r²SCAN on a slab, with HSE06 for the band edges that are marked so", "program": "dft", "known_error": "In our tests on ten faces, ionisation energies were on average 0.4 eV off in HSE06 and 0.8 in r²SCAN, and up to 1.1 and 1.7 too low (MgO), and seven faces' affinities 0.3 and 0.4 eV off on average, and up to 0.9 and 1.2; the surface energy is untested."}, "notes": ["The band edges are the crystal's own, and leave out the face's states in the gap.", "The cut breaks 25.7 Sr–O (2.47 to 2.71 Å) bonds per nm², for the two new faces together.", "The slab is bare and stoichiometric. A learned potential (PET-OMat) chose its cut and starting positions, from which r²SCAN relaxed it, with its middle held. A reconstruction may have been missed.", "The values leave out spin–orbit coupling.", "The remaining notes are on the crystal's structure and ground state.", "In our tests on compounds of Rh, Ir, Pd, Pt or Au with oxygen or a halogen, the gap in r²SCAN was typically 30 to 50% narrower than HSE06's, which may itself be too wide."], "caution": "Some of these results are doubtful; see the notes after them.", "values": {"surface_energy_J_per_m2": 1.04, "ionisation_energy_eV": 3.12, "electron_affinity_eV": 0.02, "ionisation_energy_hse06_eV": 3.91, "electron_affinity_hse06_eV": -0.49, "gap_at_face_eV": 2.36, "empty_surface_states_below_conduction_bottom_eV": 0.73, "tensile_surface_stress_averaged_over_directions_N_per_m": 1.2, "outer_atoms_move_out_from_slab_middle_A": {"Sr": -0.21}}, "structure": {"cell": {"a": 9.602, "c": 11.245}, "sites": [["Sr", "18e", 0.3644, 0, 0.25], ["Zn", "6a", 0, 0, 0.25], ["Pt", "6b", 0, 0, 0], ["O", "36f", 0.0202, 0.1727, 0.3861]], "relaxed_in": "r²SCAN", "starting_structure": "a measured one from the Crystallography Open Database", "slab": {"atoms": 110, "thickness_A": 24.0, "surface_cell": {"a": 6.69, "b": 9.32, "gamma": 92.4}}}, "ground_state": {"method": "r²SCAN", "program": "dft", "energy_above_hull_meV_per_atom": 0, "magnetic_order": "none"}, "notes_on_the_results": {"notes": ["The lowest of the face's empty states lies only 0.76 eV under the vacuum level, and so may reach well outside the face."]}, "run_times": {"this_property": ["The learned potential PET-OMat, first guess at the structure, which DFT may not use (22 atoms): 10 s on 4 vCPUs (AMD EPYC).", "The learned potential PET-OMat, screening and relaxations of candidate slabs, 3 runs (at most 128 atoms): from 81 s (1 face) to 6.7 min (12 faces) on 16 vCPUs (AMD EPYC), summing to 11 min.", "r²SCAN relaxation in a fixed cell, 6 runs (cell with vacuum): from 42 s (66 atoms, 6 k-points, 6 steps) to 3.3 min (110 atoms, 12 k-points, 7 steps) on 16 vCPUs (AMD EPYC), summing to 8.6 min.", "r²SCAN single point, 12 runs (cell with vacuum): from 18 s (66 atoms, 4 k-points) to 2.0 min (110 atoms, 15 k-points) on 16 vCPUs (AMD EPYC), summing to 11 min.", "r²SCAN single point, 5 runs (22 atoms): from 14 s (36 k-points) to 45 s (120 k-points) on 4 vCPUs (AMD EPYC), summing to 2.2 min.", "r²SCAN single point with band energies, 3 runs (cell with vacuum): from 1.9 min (110 atoms, 9 k-points, bands at 17 k-points) to 6.2 min (110 atoms, 15 k-points, bands at 14 k-points) on 16 vCPUs, summing to 11 min.", "r²SCAN single point with band energies (22 atoms, 3×3×3 k-mesh, bands at 1 k-point): 9 s on 4 vCPUs (AMD EPYC).", "HSE06 single point with band energies (22 atoms, 3×3×3 k-mesh, bands at 2 k-points): 26 s on 16 vCPUs (AMD EPYC).", "HSE06 single point, 3 runs (cell with vacuum): from 79 s (66 atoms, 4 k-points) to 3.3 min (66 atoms, 6 k-points) on 16 vCPUs (AMD EPYC), summing to 6.3 min.", "Together these used 13 vCPU-hours.", "These runs were for 4 cuts of its faces together."]}}